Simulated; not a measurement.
{"formula": "Sc2ZrNiCu2Ga3", "space_group": "Amm2", "property": "electric field gradients and quadrupole couplings", "method": {"name": "r²SCAN", "program": "our DFT code", "known_error": "In our tests on 74 crystals, 83 quadrupole couplings of various elements lay typically 10% from the measured ones, and within 25% four times in five, though small ones can be far off."}, "notes": ["The gradients are for atoms at rest. Vzz is the tensor's principal value of largest size. A coupling is the size of eQVzz/h, for the isotope's tabulated quadrupole moment Q (Stone, IAEA, INDC(NDS)-0833, 2021). A site's number counts its element's sites in the structure's order.", "The gradient at Ni is less sure than the known error says. In our repeats of gradients over 0.3 × 10²¹ V/m² that passed our other checks, our DFT code's and VASP's sizes differed by over a quarter at 17 of 48 sites of Ni and 12 of 44 of Ir, against 4% of all others."], "structure": {"cell": {"a": 3.534, "b": 11.886, "c": 6.814}, "sites": [["Sc", "4d", 0, 0.2009, 0], ["Zr", "2a", 0, 0, 0.3962], ["Ni", "2a", 0, 0, 0.7995], ["Cu", "4e", 0.5, 0.1674, 0.3], ["Ga", "2b", 0.5, 0, 0.0552], ["Ga", "4e", 0.5, 0.1277, 0.6724]], "relaxed_in": "r²SCAN", "starting_structure": "a calculated one from the Open Quantum Materials Database"}, "values": {"sites": {"Sc": {"Vzz_1e21_V_per_m2": -1.57, "asymmetry": 0.06, "isotope": "45Sc", "quadrupole_coupling_size_MHz": 8.34, "highest_NQR_line_MHz": 1.79}, "Zr": {"Vzz_1e21_V_per_m2": 2.59, "asymmetry": 0.61, "isotope": "91Zr", "quadrupole_coupling_size_MHz": 11.0, "highest_NQR_line_MHz": 3.11}, "Ni": {"Vzz_1e21_V_per_m2": 3.02, "asymmetry": 0.2, "isotope": "61Ni", "quadrupole_coupling_size_MHz": 11.8, "highest_NQR_line_MHz": 5.95}, "Cu": {"Vzz_1e21_V_per_m2": 2.96, "asymmetry": 0.41, "Vzz_axis": "along a", "isotope": "63Cu", "quadrupole_coupling_size_MHz": 15.7, "highest_NQR_line_MHz": 8.08}, "Ga1": {"Vzz_1e21_V_per_m2": -1.01, "asymmetry": 0.8, "isotope": "69Ga", "quadrupole_coupling_size_MHz": 4.17, "highest_NQR_line_MHz": 2.3}, "Ga2": {"Vzz_1e21_V_per_m2": -2.9, "asymmetry": 0.16, "isotope": "69Ga", "quadrupole_coupling_size_MHz": 12.0, "highest_NQR_line_MHz": 6.03}}}, "ground_state": {"method": "r²SCAN", "program": "our DFT code", "energy_above_hull_meV_per_atom": 32, "magnetic_order": "none"}, "notes_on_the_results": {"notes": ["By Löwdin's projections, Cu's d orbitals hold 9.64 electrons, and dxy + dx²−y² − (dxz + dyz)/2 − dz² is −0.01, with z along the axis of Vzz. These counts move charge from anions to cations, so they compare only between sites with like neighbours, and to about 0.03 electron. A positive imbalance makes Vzz more positive, but uneven p orbitals, which aren't counted, often outweigh it.", "At Sc, Zr, Ni, Ga1 and Ga2, a coarser mesh of k-points may change the gradient by up to a quarter, or by 0.04 × 10²¹ V/m² where it is small."]}, "run_times": {"this_property": ["Our DFT code, r²SCAN single point with electric field gradients, 2 runs (9 atoms): 33 s (1,344 k-points) and 58 s (2,880 k-points) on 16 vCPUs (AMD EPYC).", "Our DFT code, r²SCAN single point (9 atoms, 560 k-points): 54 s on 4 vCPUs (AMD EPYC).", "Together these used 28 vCPU-minutes."]}}